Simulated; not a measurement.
{"formula": "BaZn2V2O8", "space_group": "R-3", "property": "electric field gradients and quadrupole couplings", "method": {"name": "r²SCAN", "program": "dft", "known_error": "In our tests on 74 crystals, 83 quadrupole couplings of various elements lay typically 10% from the measured ones, and within 25% four times in five, though small ones can be far off."}, "notes": ["The gradients are for atoms at rest. Vzz is the tensor's principal value of largest size. A coupling is the size of eQVzz/h, for the isotope's tabulated quadrupole moment Q (Stone, IAEA, INDC(NDS)-0833, 2021). A site's number counts its element's sites in the structure's order.", "The remaining notes are on the crystal's structure and ground state.", "In our tests on thirteen oxides of pentavalent V, the gap in r²SCAN was from 13% narrower than the measured one to 30% wider, and more often wider."], "caution": "Some of these results are doubtful; see the notes after them.", "values": {"sites": {"Ba": {"Vzz_1e21_V_per_m2": 1.91, "asymmetry": 0.0, "isotope": "137Ba", "quadrupole_coupling_size_MHz": 10.9, "highest_NQR_line_MHz": 5.44}, "Zn": {"Vzz_1e21_V_per_m2": -0.38, "asymmetry": 0.0, "isotope": "67Zn", "quadrupole_coupling_size_MHz": 1.11, "highest_NQR_line_MHz": 0.333}, "V": {"Vzz_1e21_V_per_m2": -0.079, "asymmetry": 0.0, "Vzz_axis": "along c (towards a neighbouring O)", "isotope": "51V", "quadrupole_coupling_size_MHz": 0.1, "highest_NQR_line_MHz": 0.021}, "O1": {"Vzz_1e21_V_per_m2": 0.88, "asymmetry": 0.0, "isotope": "17O", "quadrupole_coupling_size_MHz": 0.545, "highest_NQR_line_MHz": 0.163}, "O2": {"Vzz_1e21_V_per_m2": -3.59, "asymmetry": 0.85, "isotope": "17O", "quadrupole_coupling_size_MHz": 2.22, "highest_NQR_line_MHz": 0.602}}}, "structure": {"cell": {"a": 5.072, "c": 22.479}, "sites": [["Ba", "3a", 0, 0, 0], ["Zn", "6c", 0, 0, 0.1724], ["V", "6c", 0, 0, 0.4236], ["O", "6c", 0, 0, 0.3498], ["O", "18f", 0.0006, 0.3482, 0.7799]], "relaxed_in": "r²SCAN", "starting_structure": "a calculated one from the Open Quantum Materials Database"}, "ground_state": {"method": "r²SCAN", "program": "dft", "energy_above_hull_meV_per_atom": 0, "magnetic_order": "none"}, "notes_on_the_results": {"notes": ["By Löwdin's projections, V's d orbitals hold 3.29 electrons, and dxy + dx²−y² − (dxz + dyz)/2 − dz² is −0.12, with z along the axis of Vzz. These counts move charge from anions to cations, so they compare only between sites with like neighbours, and to about 0.03 electron. A positive imbalance makes Vzz more positive, but uneven p orbitals, which aren't counted, often outweigh it.", "Where the asymmetry is near 1, Vzz's sign and axis say little."]}, "run_times": {"this_property": ["r²SCAN single point with electric field gradients (13 atoms, 256 k-points): 13 s on 4 vCPUs (AMD EPYC).", "r²SCAN single point (13 atoms, 256 k-points): 10 s on 4 vCPUs (AMD EPYC).", "Together these used 92 vCPU-seconds."]}}